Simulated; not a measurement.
{"film": "amorphous ZrO₂", "guest": "Cu", "method": "Plane-wave PAW DFT in our DFT code, at Γ, in fixed periodic cells with one added atom of the guest. Many starts were proposed by a learned potential, and r²SCAN found every structure here, with a cutoff of 330 eV, coarse grids and a held total spin. Energies are single points at those structures, with a free spin and the program's search for lower electronic states, in r²SCAN, r²SCAN+rVV10 and PBEsol at 570 eV, and in HSE06 and DD-PBE0 at 510 eV. (The cutoffs are smooth, and the program's warnings quote their upper ends, 10% higher.) Another method may prefer another site, spin or path than r²SCAN's. DD-PBE0 is PBE0 with 1/ε∞ of exact exchange, here 0.22. A full shell with a wide gap was tested for a magnetic state only in r²SCAN. There is no spin–orbit coupling, and no thermal or zero-point term. A cell's highest filled and lowest empty Kohn–Sham levels are given where they lie at the guest, shifted for its images, which can put them outside the gap.", "cells": "The film is modelled by 6 periodic cells, with no surface, which were chosen from 12 for a low energy and a wide gap. First the learned potential PET-MAD-S 1.6 quenched them from the melt at a median rate of about 70 K/ps, with springs to keep hot anions from pairing. r²SCAN, in an earlier build of our DFT code, then aged each by keeping whichever of over 100 local disturbances lowered it, and r²SCAN+rVV10 relaxed it to zero stress. This record uses 3 of them.", "check_against_measurements": "We found no measured energy of solution or charge level to check these against. Ten ions' bonds in silica, two silicate glasses and As₂Se₃ were a mean of 3.7% from those in X-ray absorption, and mostly too long, which missed our mark of 3%. The measured ions have compensating charges nearby, which these lack, and six are in a glass of another composition.", "known_errors": "Cells scatter by a median 0.14 eV, and in 10 trials another seed's first search moved the stablest energy by a mean of 0.15 eV (each about 6% of a typical one), and at worst by 0.65 eV. In cells four times as large, 9 energies at charge +1 moved by a mean of 0.02 eV (about 1%), 16 at +2 by 0.10 eV (2%), and 10 at higher charges by 0.25 eV (5%), and at worst by 0.53 eV. About a tenth of charged sites have a potential that is centred away from the guest, and can be further off. VASP's r²SCAN, at the same structures, differed from 21 energies of solution by a mean of 0.04 eV (1.5%). A search twice as hard found a site over 0.1 eV lower for 16 of 81 charges, and ended that much higher for 3. Real films have rarer and deeper sites, and other defects, than a few small cells do, and their density may differ.", "film_alone": {"atoms_in_a_cell": {"O": 72, "Zr": 36}, "density_g_per_cm3": 5.51, "r²SCAN_permittivity_at_Γ_as_a_median_of_three_cells": {"static": 21.48, "optical": 4.61}, "gap_at_Γ_eV": {"r²SCAN": 4.1, "r²SCAN+rVV10": 4.09, "PBEsol": 3.59, "HSE06": 5.17, "DD-PBE0": 5.66}}, "definitions": "An energy of solution is that of moving one atom from its own crystal (fcc Cu, relaxed in each semilocal method on a dense mesh), or from the vacuum, to the lowest site found in a cell. Any electrons go to or from the middle of that method's gap. A real contact sets another Fermi level, and each eV higher adds the charge × 1 eV, so a negative energy needn't mean that the metal dissolves. A charge is the whole cell's, and needn't be the guest's oxidation state. Its images are corrected by Kumagai and Oba's scheme. Charges from −1 to +2 were tried. A learned potential relaxed over 100 starts in a cell, in its voids and its bonds, and at each charge r²SCAN relaxed the lowest few and some others. In cell 1 r²SCAN also started from low sites found there for Ge, Ni and Ru. In cell 2 r²SCAN also started from low sites found there for Sn, Li and Ir. In cell 3 r²SCAN also started from low sites found there for Ti, Ni and Ga. The guest replaces no atom, so a slow reaction with the film could end lower. A charge has values only if r²SCAN leaves no loose electron, hole or spin in the film in at least half of the cells, though the film's own bonds may take up or give a pair of electrons. A level under 0 or over the gap lies in a band. Two of the film's atoms count as bonded up to 0.33 Å over their covalent radii's sum, unless both are Si, Ge, B or P and they share two or more N, O or C neighbours. A bond is listed as broken or made only if their distance also changes by over 0.5 Å, and a metal's contacts with metals, Si or Ge aren't listed.", "stablest_charge_at_mid-gap": {"r²SCAN": "+1", "r²SCAN+rVV10": "+1", "PBEsol": "+1", "HSE06": "+2", "DD-PBE0": "+1"}, "its_mean_energy_of_solution_eV": {"from_its_crystal": {"r²SCAN": 0.21, "r²SCAN+rVV10": 0.09, "PBEsol": 0.33}, "from_the_free_atom": {"r²SCAN": -3.68, "r²SCAN+rVV10": -4.05, "PBEsol": -3.74, "HSE06": -3.15, "DD-PBE0": -3.12}}, "references'_moments_μB": {"the_free_atom": 1.0}, "mean_charge_levels_over_the_valence_edge_eV": {"r²SCAN": {"+2/+1": 1.83}, "r²SCAN+rVV10": {"+2/+1": 1.82}, "PBEsol": {"+2/+1": 1.28}, "HSE06": {"+2/+1": 2.63}, "DD-PBE0": {"+2/+1": 2.8}}, "methods_agree_on": {"the_stablest_charge": false, "the_sign_from_its_crystal": true, "the_sign_from_the_free_atom": true}, "by_charge": {"+1": {"mean_from_its_crystal_eV": {"r²SCAN": 0.21, "r²SCAN+rVV10": 0.09, "PBEsol": 0.33}, "mean_from_the_free_atom_eV": {"r²SCAN": -3.68, "r²SCAN+rVV10": -4.05, "PBEsol": -3.74, "HSE06": -3.11, "DD-PBE0": -3.12}, "r²SCAN_lowest_sites": {"cell 1": {"from_its_crystal_eV": 0.42, "charge_correction_in_that_eV": 0.06, "film's_bonds_changed": "none", "neighbours_Å": "O 1.98, O 2.00, O 2.16, O 2.28, O 2.55", "guest's_Bader_charge_e": 0.75, "cell's_moment_μB": 0, "highest_filled_level": {"over_the_film's_valence_edge_eV": 1.75, "share_on_the_guest": 0.75}, "atoms_within_3.6_Å_of_the_guest_xyz": "O 1.26 -1.17 0.97; O -0.76 1.73 -0.67; O -1.55 -1.50 0.02; O -0.26 -0.21 -2.26; O -1.67 0.74 1.78; O 2.07 1.27 1.40; Zr 2.86 -0.16 0.06; O 2.30 1.56 -1.23; Zr -0.01 -3.05 0.34; Zr -2.25 0.56 -2.19; O 0.69 -2.73 -1.61; O 2.66 -0.91 -1.80; Zr -2.45 -1.18 1.96; Zr -2.00 2.60 0.77; Zr 0.78 3.11 -1.08; Zr 1.63 0.55 -3.01; Zr 1.91 -0.22 2.92"}, "cell 2": {"from_its_crystal_eV": 0.05, "charge_correction_in_that_eV": 0.07, "film's_bonds_changed": "none", "neighbours_Å": "O 1.89, O 1.90, O 2.32", "guest's_Bader_charge_e": 0.7, "cell's_moment_μB": 0, "highest_filled_level": {"over_the_film's_valence_edge_eV": 1.28, "share_on_the_guest": 0.74}, "atoms_within_3.6_Å_of_the_guest_xyz": "O -1.10 -0.77 -1.32; O 0.88 -0.15 1.67; O -0.49 2.26 0.23; O 2.78 0.04 -0.59; Zr 0.33 -2.11 2.02; O -2.92 0.25 0.66; Zr -2.37 -1.87 -0.02; O 1.12 -0.11 -2.98; Zr -2.04 1.99 1.47; O -0.54 -3.15 0.43; Zr 2.87 0.16 1.46; O -1.59 -1.44 2.45; Zr -0.97 -0.30 -3.28; O 1.36 -2.55 -1.90; O 1.61 2.48 -1.81; O 2.09 -2.67 1.12"}, "cell 3": {"from_its_crystal_eV": 0.18, "charge_correction_in_that_eV": -0.05, "film's_bonds_changed": {"broken": {"Zr–O": 11}, "made": {"Zr–O": 10}}, "neighbours_Å": "O 1.93, O 1.95, O 1.98", "guest's_Bader_charge_e": 0.76, "cell's_moment_μB": 0, "highest_filled_level": {"over_the_film's_valence_edge_eV": 2.15, "share_on_the_guest": 0.75}, "atoms_within_3.6_Å_of_the_guest_xyz": "O -0.38 1.79 -0.61; O 0.75 -1.69 -0.63; O 0.19 -0.59 1.88; O -1.05 -0.55 -2.33; O 2.40 1.30 0.80; Zr 1.67 2.16 -0.99; O -2.45 0.36 1.53; Zr -2.16 1.17 -1.65; O 1.59 0.67 -2.44; Zr 2.21 0.04 2.45; Zr -0.96 0.71 3.09; Zr -0.21 -2.53 -2.21; O -1.81 -2.59 1.32; O -0.90 2.59 2.05"}}}, "+2": {"mean_from_its_crystal_eV": {"r²SCAN": 0.43, "r²SCAN+rVV10": 0.31, "PBEsol": 0.84}, "mean_from_the_free_atom_eV": {"r²SCAN": -3.46, "r²SCAN+rVV10": -3.83, "PBEsol": -3.23, "HSE06": -3.15, "DD-PBE0": -3.09}, "r²SCAN_lowest_sites": {"cell 1": {"from_its_crystal_eV": 0.72, "charge_correction_in_that_eV": 0.28, "film's_bonds_changed": {"broken": {"Zr–O": 6}, "made": {"Zr–O": 4}}, "neighbours_Å": "O 1.92, O 1.93, O 1.95, O 2.02", "guest's_Bader_charge_e": 1.14, "cell's_moment_μB": 1.0, "guest's_Hirshfeld_moment_μB": 0.63, "highest_filled_level": {"over_the_film's_valence_edge_eV": 0.23, "share_on_the_guest": 0.34}, "lowest_empty_level": {"over_the_film's_valence_edge_eV": 2.02, "share_on_the_guest": 0.6}, "atoms_within_3.6_Å_of_the_guest_xyz": "O -0.36 0.12 -1.88; O 1.72 -0.71 -0.50; O 0.70 0.77 1.64; O -1.89 -0.17 0.69; O -0.07 -2.85 -0.92; O 1.75 2.06 -1.30; Zr -1.28 0.82 2.62; Zr 1.89 0.33 -2.41; Zr -0.58 -1.84 -2.48; O -1.76 2.35 1.17; O 1.19 -2.07 2.12; Zr 1.54 -2.79 0.21; O -1.04 2.71 -1.48; Zr 2.59 1.92 0.59; Zr -3.13 1.27 -0.13; O -2.57 -1.64 -1.90"}, "cell 2": {"from_its_crystal_eV": 0.47, "charge_correction_in_that_eV": 0.29, "film's_bonds_changed": {"made": {"Zr–O": 1}}, "neighbours_Å": "O 1.96, O 1.99, O 2.00, O 2.01", "guest's_Bader_charge_e": 1.19, "cell's_moment_μB": 1.0, "guest's_Hirshfeld_moment_μB": 0.64, "highest_filled_level": {"over_the_film's_valence_edge_eV": 0.17, "share_on_the_guest": 0.33}, "lowest_empty_level": {"over_the_film's_valence_edge_eV": 2.07, "share_on_the_guest": 0.62}, "atoms_within_3.6_Å_of_the_guest_xyz": "O -1.76 -0.66 -0.56; O 1.98 0.12 0.09; O 0.16 -0.16 1.99; O 0.34 0.03 -1.98; O 0.71 -2.46 -1.22; O -1.22 2.43 0.95; O 0.89 2.58 -1.09; Zr 2.23 -1.11 -1.64; Zr 2.18 0.24 2.17; Zr -1.72 -0.24 -2.56; Zr -0.38 -2.02 2.70; O -1.24 -3.00 1.10; O 1.39 -2.65 1.81"}, "cell 3": {"from_its_crystal_eV": 0.11, "charge_correction_in_that_eV": 0.09, "film's_bonds_changed": {"broken": {"Zr–O": 11}, "made": {"Zr–O": 11}}, "neighbours_Å": "O 1.85, O 1.94, O 1.98, O 2.04", "guest's_Bader_charge_e": 1.18, "cell's_moment_μB": 1.0, "guest's_Hirshfeld_moment_μB": 0.65, "highest_filled_level": {"over_the_film's_valence_edge_eV": 0.12, "share_on_the_guest": 0.34}, "lowest_empty_level": {"over_the_film's_valence_edge_eV": 1.98, "share_on_the_guest": 0.61}, "atoms_within_3.6_Å_of_the_guest_xyz": "O 0.87 -1.58 -0.41; O 0.32 -0.29 1.89; O -0.28 1.93 -0.33; O -0.81 -0.30 -1.85; Zr -2.09 1.44 -1.45; O -2.33 0.59 1.68; O 1.70 0.92 -2.22; O 2.51 1.54 0.95; Zr 1.76 2.44 -0.77; Zr -0.09 -2.38 -2.04; O -1.67 -2.34 1.45; Zr -0.83 0.94 3.26; Zr 2.35 0.28 2.60"}}}}, "charges_with_no_value": {"−1": "In r²SCAN an electron lies in the film, away from the guest, in most or all of the cells.", "0": "In r²SCAN an electron lies in the film, away from the guest, in most or all of the cells."}, "run_times": ["the guest's starting places, by geometry alone, 3 runs: 5 to 7 s each on 4 vCPUs (AMD EPYC).", "relaxations with a learned potential, and not DFT, 24 runs (109 atoms): 4 to 19 s each on one shared H100.", "relaxations at each charge, in r²SCAN at the searches' cutoff, in our DFT code, 3 runs (109 atoms): 63 to 80 s each on one H200.", "relaxations at each charge, in r²SCAN at the searches' cutoff, in our DFT code, 6 runs (109 atoms): 117 to 702 s each on 4 vCPUs (AMD EPYC 9755).", "single points in r²SCAN, then r²SCAN+rVV10, then PBEsol, with the search for lower states, in our DFT code, 9 runs (108 to 109 atoms): 92 to 274 s each on 8 vCPUs (AMD EPYC, AMD EPYC 9755).", "single points in HSE06, then DD-PBE0, with the search for lower states, in our DFT code, 7 runs (108 to 109 atoms): 14 to 31 s each on one H200.", "relaxations of the film with the guest taken out, in r²SCAN at the searches' cutoff, in our DFT code, 5 runs (108 atoms): 160 to 255 s each on 4 vCPUs (AMD EPYC, AMD EPYC 9755).", "single points in r²SCAN, with the search for lower states, in our DFT code, 4 runs (108 atoms): 78 to 193 s each on 8 vCPUs (AMD EPYC, AMD EPYC 9755).", "single points in HSE06, then DD-PBE0, with the search for lower states, in our DFT code, 2 runs (109 atoms): 19 to 29 s each on one H100.", "the free atom in r²SCAN, in our DFT code (1 atoms): 21 s on 8 vCPUs (AMD EPYC).", "the free atom in r²SCAN+rVV10, in our DFT code (1 atoms): 31 s on 8 vCPUs (AMD EPYC).", "the free atom in PBEsol, in our DFT code (1 atoms): 10 s on 8 vCPUs (AMD EPYC).", "the free atom in HSE06, in our DFT code (1 atoms): 35 s on 8 vCPUs (AMD EPYC).", "the free atom in DD-PBE0, in our DFT code (1 atoms): 27 s on 8 vCPUs (AMD EPYC).", "the guest's own crystal, relaxed in r²SCAN, in our DFT code (1 atoms): 8 s on 8 vCPUs (AMD EPYC).", "the guest's own crystal, relaxed in r²SCAN+rVV10, in our DFT code (1 atoms): 10 s on 8 vCPUs (AMD EPYC).", "the guest's own crystal, relaxed in PBEsol, in our DFT code (1 atoms): 7 s on 8 vCPUs (AMD EPYC)."]}